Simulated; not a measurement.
{"formula": "AgZnPO4", "space_group": "P2_1/c", "property": "point defect", "of": {"defect": "Sr on Ag's site"}, "method": {"name": "HSE06 supercell at one k-point, with the atoms held where r²SCAN left them after a search in PBEsol, and corrected for its size", "program": "VASP 6.6.1, with our DFT code for the band gap and the permittivities, and pydefect 0.10.1 for the correction"}, "notes": ["Charges from +1 to −1 were calculated, in a supercell of 112 atoms whose images lie 12.5 Å apart. There, at one mean-value k-point, away from Γ, VASP relaxed eleven defect structures with PBEsol, and then, with r²SCAN, the best at each charge that the defect held. A relaxation stops, often at its first step in the second functional, once it is predicted to gain under 4 meV more in the first or 8 meV in the second, and that gain is counted. One that runs out of steps may have up to 50 meV left. The size correction (after Kumagai and Oba) uses a static permittivity of 5.9 to 7.4 by axis.", "This Sr has its usual valence at a charge of +1, so at −1 the last electrons may be trapped on the host's atoms beside it. Only the nearest neighbours are listed, so longer bonds may be left out.", "The remaining notes are on the crystal's structure and ground state.", "r²SCAN puts Cu's and Ag's filled d levels too high, so such a compound's gap is typically 0.8 to 1.5 eV too narrow, and can close."], "caution": "Some of these results are doubtful; see the notes after them.", "structure": {"cell": {"a": 5.119, "b": 10.447, "c": 8.871, "beta": 124.08}, "sites": [["Ag", "4e", 0.1705, 0.1058, 0.4843], ["Zn", "4e", 0.3429, 0.6579, 0.5262], ["P", "4e", 0.3853, 0.1059, 0.2066], ["O", "4e", 0.0709, 0.1221, 0.1905], ["O", "4e", 0.3509, 0.671, 0.1155], ["O", "4e", 0.351, 0.1645, 0.0377], ["O", "4e", 0.4771, 0.5371, 0.7237]], "relaxed_in": "r²SCAN", "starting_structure": "a measured one from the Crystallography Open Database"}, "values": {"host_band_gap_eV": 3.59, "stable_charges": [1, -1], "transition_levels": [{"charges": "+1/-1", "above_valence_band_eV": 3.32, "below_conduction_band_eV": 0.27}]}, "ground_state": {"method": "r²SCAN", "program": "our DFT code", "energy_above_hull_meV_per_atom": 0, "magnetic_order": "none"}, "notes_on_the_results": {"notes": ["VASP then ran HSE06 on two of the defect's structures and on the perfect cell, with the atoms held. Those are the states that were stable in r²SCAN or might become so, and the hybrid hasn't tested any other charge. The valence-band top is the perfect cell's highest level, moved by r²SCAN's step from its k-point to the true top, and the gap of 3.6 eV is HSE06's by our DFT code.", "As the Fermi level rises through the gap, the defect's charge goes from +1 to −1. (+1/−1) lies 3.32 eV above the valence-band top and 0.27 eV below the conduction-band bottom. It takes more than one electron at once (negative U), and there the charge 0 lies 0.13 eV higher by a hydrogen-like estimate.", "Counting from the valence-band top, the study from r²SCAN's energies, in the same gap, has (+1/−1) at 3.02 eV.", "At a charge of +1, it has 6 O at 2.45 to 2.79 Å, where Ag had 4 O at 2.29 to 2.52 Å. At a charge of −1, it has 6 O at 2.44 to 2.77 Å, where Ag had 4 O at 2.29 to 2.52 Å, and lies 0.5 Å off the site, and one Ag atom has moved 3.1 Å away from the defect's site.", "At a charge of −1 the extra electrons spread widely from each of the search's usual starting structures that settled in PBEsol, whose conduction band lies too low. So four distorted starting structures were relaxed again at a k-point where that band lies 0.79 eV higher. The lowest structure that kept those electrons localised was relaxed in r²SCAN at the usual k-point, and kept them there too.", "HSE06 often makes so wide a gap too narrow, by a few tenths of an eV or, in the widest, by over 2 eV, so levels may lie further from one edge or both than is given, and one just inside the true gap may be missed.", "The remaining notes are on the crystal's structure and ground state.", "An estimate puts this formula's other structure higher. It rests on a stored DFT result in our DFT code's r²SCAN+rVV10, shifted by a fit to the scale of our DFT code's r²SCAN. Only the shift depends on a structure that a learned potential relaxed."], "on_the_method": {"known_error": "Twenty donors' levels were 0.13 eV from measured ones on average, but the eight deeper than 0.1 eV were 0.3 off and the worst 1.2."}}, "run_times": {"this_property": ["Our DFT code, r²SCAN single point (28 atoms, 36 k-points): 16 s on 4 vCPUs (Intel Xeon Platinum 8488C).", "Our DFT code, HSE06 single point with band energies (28 atoms, 45 k-points, bands at 3 k-points): 7.2 min on 16 vCPUs (Intel Xeon).", "Our DFT code, r²SCAN single point with band energies (28 atoms, 72 k-points, bands at 4 k-points): 6 s on 16 vCPUs (AMD EPYC).", "Our DFT code, r²SCAN DFPT Γ-point phonons, permittivity and Born charges with their ground state (28 atoms, 54 k-points, further k-points of its own for the field's response): 3.5 min on 16 vCPUs (AMD EPYC).", "pydefect, finite-size charge corrections, 13 runs: 2 to 3 s each on 4 vCPUs, summing to 33 s.", "Its runs, timed or not, include those on the perfect crystal, and the semilocal search for the defect's structures."]}}